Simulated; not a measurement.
{"material": "amorphous B₇₀H₁₈N₁₂ at 1.861 g/cm³", "family": "covalent amorphous films", "design": {"base": "B", "second": "N", "second_percent": 12, "third": "H", "third_percent": 18, "fourth": null, "fourth_percent": 0, "packing": 75}, "nominal_atomic_percent": {"B": 70.0, "H": 18.0, "N": 12.0}, "method": "One cell of this glass, which learned potentials quenched from the melt and DFT then relaxed. One cell's values scatter about the glass's. Springs hindered gas molecules from forming while it was hot, and where there is Si they also hinder any O from bonding to C or H. The density is an input. So fast a quench leaves far more dangling bonds than a real film has, and the composition may really crystallise or unmix. VASP then calculated the cells in r²SCAN+rVV10 at one k-point, without spin. A cell counts as relaxed if no force is over 0.15 eV/Å. A learned potential proposes how the ions follow a strain or a field, and directions in which it slides are pinned. That can leave one cell's modulus a fifth too high. The moduli are Voigt's averages, an upper bound. Neighbours are counted within 0.4 Å of the sum of their covalent radii but not across four-membered rings, and their means are over the atoms other than hydrogen. The mean bond length averages each kind of bond's median, and leaves out bonds to hydrogen. The formation energy is from the elements' crystals and molecules, whose runs had their own cutoff and k-meshes, with no correction. The electrons' responses are plain r²SCAN's. The spectrum is of independent electrons on a finer mesh, with the empty bands raised by HSE06's shift. The index is at 633 nm, from ε∞ in a finite field, with that spectrum's dispersion. A defect's absorption can pull a cell's index below √ε∞.", "check_against_measurements": {"summary": "Against measurements on deposited films, at their measured densities, this method's mean error, and its root-mean-square error in a change, were: Young's modulus 15% high and 31% (9 cases, and 4 with no value); index 31% high and 76% (10 cases, and 7 with no value); dielectric constant κ 4% low and 23% (13 cases, and 1 with no value). Over amorphous materials of all sorts, they were 1% high and 2% for 50 bond lengths, and 1% high and 13% for 53 coordination numbers. The index did no better than predicting no change. No formation energy or thermal conductivity was compared.", "properties": {"Young's modulus": {"bar": "missed, with an error in a change of 31%, against a bar of 22% and 143% for predicting no change", "least_change_taken_as_resolved": "37%"}, "dielectric constant κ": {"bar": "missed, with an error in a change of 23%, against a bar of 15% and 40% for predicting no change", "least_change_taken_as_resolved": "27%"}, "mean bond length": {"bar": "missed, with an error in a change of 2.7% among films, against a bar of 2% and 22% for predicting no change", "least_change_taken_as_resolved": "4%"}, "mean coordination number": {"bar": "missed, with an error in a change of 13% (15% among films), against a bar of 10% and 69% for predicting no change", "least_change_taken_as_resolved": "17%"}}, "failed": {"refractive index": "an error in a change of 76%, against a bar of 3.5% and 18% for predicting no change"}}, "atoms_in_the_cell": {"B": 80, "H": 20, "N": 14}, "density_g_per_cm3": 1.861, "youngs_modulus_gpa": 174.617, "mean_coordination": 5.053, "mean_bond_length_angstrom": 1.733, "formation_energy_ev_per_atom": -0.063, "pressure_gpa": -3.379, "bulk_modulus_gpa": 95.347, "shear_modulus_gpa": 73.076, "hse06_gap_between_levels_at_gamma_ev": 1.088, "failures": ["It gave no response to a field. Its ε∞ was very uneven or far too large, as a level in the gap can make it, and is left out."], "structure_from_the_learned_potential": {"cubic_cell_side_angstrom": 9.881, "positions_angstrom": {"B": [[6.042, 5.456, 5.029], [6.991, 5.119, 7.458], [0.733, 5.358, 5.943], [1.865, 1.862, 8.767], [0.754, 5.293, 1.396], [1.509, 9.228, 6.978], [2.777, 7.491, 5.068], [3.686, 1.129, 1.227], [2.598, 5.021, 8.445], [9.684, 7.296, 5.6], [5.281, 7.938, 5.051], [2.385, 1.048, 2.506], [1.361, 7.771, 6.044], [6.766, 6.466, 3.466], [2.527, 5.454, 1.433], [8.447, 9.539, 6.484], [0.182, 5.842, 9.7], [8.675, 1.472, 0.998], [1.745, 2.003, 3.799], [8.227, 5.239, 5.1], [5.951, 1.139, 7.027], [9.195, 1.106, 5.623], [1.88, 3.541, 9.237], [5.582, 0.728, 1.337], [2.096, 2.027, 0.688], [7.461, 0.978, 5.786], [0.284, 4.115, 0.085], [5.047, 2.291, 1.109], [5.934, 4.779, 1.437], [3.237, 4.445, 0.153], [0.129, 0.414, 6.944], [2.257, 6.121, 6.093], [6.281, 2.071, 2.367], [6.524, 9.583, 6.514], [9.757, 0.174, 3.065], [8.735, 0.149, 8.188], [2.647, 2.563, 4.964], [8.001, 2.739, 2.008], [7.913, 0.152, 0.105], [1.329, 2.485, 2.173], [1.352, 9.519, 2.313], [6.222, 4.415, 9.64], [8.688, 8.746, 9.267], [1.348, 7.77, 7.791], [4.877, 1.886, 8.135], [2.12, 9.192, 5.263], [8.839, 3.992, 6.845], [0.195, 1.311, 8.387], [1.062, 0.594, 9.737], [6.347, 1.34, 8.838], [7.619, 4.305, 1.118], [1.776, 8.233, 1.336], [0.424, 9.293, 8.584], [5.156, 3.486, 2.334], [4.806, 9.485, 3.955], [4.747, 3.851, 0.553], [3.023, 9.384, 1.347], [0.557, 1.015, 1.47], [1.463, 0.241, 3.993], [1.753, 3.856, 1.092], [6.888, 3.954, 2.723], [3.814, 8.898, 5.272], [8.722, 3.133, 0.3], [5.717, 0.6, 3.124], [1.54, 6.715, 0.667], [3.962, 4.195, 6.194], [3.017, 6.156, 9.729], [4.394, 9.647, 2.345], [0.851, 4.752, 8.407], [3.309, 1.018, 8.128], [1.539, 6.446, 8.799], [3.181, 0.011, 6.627], [0.133, 1.392, 4.218], [9.506, 1.961, 2.566], [4.022, 1.632, 6.754], [7.327, 7.377, 6.17], [8.49, 1.741, 9.172], [5.599, 2.816, 9.334], [2.837, 0.598, 9.688], [7.373, 3.103, 8.893]], "H": [[7.187, 8.277, 2.528], [4.264, 3.686, 3.09], [3.966, 6.877, 9.599], [8.187, 7.72, 8.98], [8.498, 3.995, 5.536], [6.93, 1.964, 6.527], [8.328, 7.076, 2.168], [6.989, 0.949, 4.702], [5.697, 5.924, 1.623], [8.853, 9.293, 3.062], [2.732, 7.07, 3.953], [4.069, 8.978, 6.683], [8.228, 5.3, 1.176], [0.118, 5.348, 2.398], [3.133, 5.633, 2.44], [4.064, 5.951, 7.242], [5.937, 9.243, 9.601], [5.363, 3.521, 4.981], [8.985, 6.271, 9.539], [5.797, 6.353, 8.758]], "N": [[6.339, 0.229, 0.077], [0.255, 4.479, 7.029], [3.304, 5.304, 7.025], [7.502, 7.334, 2.682], [7.193, 5.873, 6.155], [3.391, 2.833, 6.019], [8.547, 8.074, 6.023], [6.251, 5.471, 8.588], [6.157, 8.228, 6.241], [7.67, 3.839, 7.621], [5.139, 4.376, 5.482], [5.638, 6.727, 4.328], [7.165, 5.017, 3.923], [9.539, 5.936, 5.112]]}}, "structure_relaxed_by_dft": {"cubic_cell_side_angstrom": 9.881, "positions_angstrom": {"B": [[6.01, 5.385, 5.009], [6.935, 5.135, 7.437], [0.691, 5.328, 5.957], [1.772, 1.822, 8.734], [0.722, 5.362, 1.354], [1.569, 9.208, 6.956], [2.792, 7.5, 4.974], [3.654, 1.164, 1.228], [2.598, 4.957, 8.422], [9.672, 7.238, 5.562], [5.171, 7.813, 5.057], [2.304, 1.075, 2.446], [1.381, 7.741, 5.964], [6.721, 6.42, 3.468], [2.514, 5.459, 1.391], [8.398, 9.423, 6.545], [0.174, 5.921, 9.654], [8.676, 1.587, 0.902], [1.47, 2.119, 3.767], [8.201, 5.188, 5.089], [5.886, 1.093, 7.041], [9.148, 1.032, 5.753], [1.813, 3.523, 9.232], [5.639, 0.722, 1.347], [2.083, 2.097, 0.595], [7.44, 0.914, 5.861], [0.251, 4.181, 0.069], [5.047, 2.269, 1.104], [5.91, 4.784, 1.451], [3.21, 4.398, 0.142], [0.096, 0.274, 7.029], [2.186, 6.145, 6.171], [6.327, 2.084, 2.38], [6.439, 9.517, 6.513], [9.733, 0.171, 3.016], [8.772, 9.72, 8.226], [2.432, 2.633, 4.958], [8.096, 2.789, 2.038], [7.968, 0.359, 9.815], [1.4, 2.539, 2.099], [1.35, 9.512, 2.303], [6.198, 4.444, 9.635], [9.35, 9.108, 9.71], [1.493, 7.636, 7.653], [4.828, 1.927, 8.097], [2.086, 9.185, 5.206], [8.787, 3.966, 6.851], [0.033, 1.44, 8.231], [0.982, 0.55, 9.726], [6.365, 1.377, 8.83], [7.605, 4.371, 1.122], [1.87, 8.251, 1.328], [0.592, 9.214, 8.447], [5.152, 3.478, 2.331], [4.806, 9.449, 3.9], [4.722, 3.837, 0.574], [3.072, 9.405, 1.224], [0.61, 1.023, 1.487], [1.392, 0.201, 3.951], [1.705, 3.905, 1.08], [6.87, 3.903, 2.728], [3.795, 8.868, 5.195], [8.704, 3.243, 0.293], [5.752, 0.539, 3.081], [1.575, 6.74, 0.63], [3.922, 4.152, 6.142], [3.029, 6.116, 9.696], [4.471, 9.624, 2.301], [0.826, 4.756, 8.385], [3.222, 1.071, 8.081], [1.58, 6.405, 8.754], [3.16, 9.877, 6.545], [0.033, 1.287, 4.28], [9.579, 2.087, 2.759], [3.983, 1.582, 6.687], [7.287, 7.327, 6.103], [8.504, 1.903, 9.088], [5.544, 2.835, 9.301], [2.833, 0.631, 9.653], [7.326, 3.166, 8.89]], "H": [[7.257, 8.278, 2.696], [4.266, 3.643, 3.108], [3.996, 6.812, 9.58], [9.287, 8.263, 0.644], [8.472, 3.929, 5.535], [6.912, 1.904, 6.602], [8.404, 7.061, 2.35], [6.952, 0.881, 4.772], [5.663, 5.927, 1.662], [8.795, 9.34, 2.938], [2.765, 7.043, 3.873], [4.014, 8.945, 6.635], [8.16, 5.401, 1.188], [0.102, 5.437, 2.366], [3.134, 5.655, 2.383], [4.084, 5.874, 7.228], [6.067, 9.213, 9.585], [5.351, 3.442, 4.982], [8.999, 6.427, 9.431], [5.808, 6.417, 8.775]], "N": [[6.409, 0.229, 0.054], [0.203, 4.443, 7.035], [3.292, 5.268, 6.983], [7.523, 7.308, 2.773], [7.153, 5.833, 6.118], [3.306, 2.8, 5.943], [8.525, 7.998, 5.996], [6.225, 5.516, 8.591], [6.109, 8.162, 6.181], [7.596, 3.863, 7.602], [5.122, 4.302, 5.476], [5.565, 6.639, 4.298], [7.142, 4.96, 3.92], [9.531, 5.873, 5.084]]}}, "run_times": ["melt and quenches on learned NEPs in LAMMPS, and an anneal on PET-MAD-S 1.6, 6 runs (114 to 116 atoms): 5,723 to 5,907 s each on 4 vCPUs (AMD EPYC).", "r²SCAN+rVV10 relaxation in VASP, 5 runs (114 to 116 atoms): 583 to 1,561 s each on 16 vCPUs (AMD EPYC, Intel Xeon).", "r²SCAN response to a field in VASP, 3 runs (114 to 116 atoms): 664 to 1,172 s each on 16 vCPUs (AMD EPYC, Intel Xeon).", "r²SCAN+rVV10 force constants in VASP, with no result: 345 s on 16 vCPUs (AMD EPYC).", "r²SCAN+rVV10 elastic constants in VASP, 5 runs (114 to 116 atoms): 851 to 1,345 s each on 16 vCPUs (AMD EPYC).", "HSE06 levels in VASP, 3 runs (114 to 116 atoms): 69 to 75 s each on 16 vCPUs (AMD EPYC).", "r²SCAN optical spectrum in VASP, 3 runs (114 to 116 atoms): 248 to 278 s each on 16 vCPUs (AMD EPYC, Intel Xeon).", "r²SCAN+rVV10 force constants in VASP, 2 runs (114 atoms): 443 to 676 s each on 16 vCPUs (AMD EPYC, Intel Xeon)."]}